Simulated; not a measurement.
{"formula": "V5W3O20", "space_group": "P1", "property": "vacancy", "of": {"defect": "W vacancy", "site": ["W", "1a", 0.9937, 0.5047, 0.5007], "charge": 0}, "method": {"name": "r²SCAN+U (U = 1 eV on V and 3 eV on W) supercell, relaxed in a fixed cell", "program": "dft", "known_error": ""}, "notes": ["It is in a ferromagnetic supercell of 112 atoms that repeats every 10.8 Å.", "With a U, the energy of elemental W has a shift that is fitted to measured formation enthalpies.", "In the compound the chemical potential of W is at most its element's, and wherever it is lower, the vacancy costs less by as much.", "Only the neutral defect was calculated, though in a crystal with a gap a charged one may cost less.", "An element's sites are numbered in the order in which the structure lists them.", "The values leave out spin–orbit coupling.", "The remaining notes are on the crystal's structure and ground state.", "r²SCAN+U can choose the wrong magnetic order, or give one to a crystal that really has none.", "A U can give moments to a compound with one d electron that really has none, as it does the metal SrVO₃, and VO₂, whose ions really pair."], "caution": "Some of these results are doubtful; see the notes after them.", "values": {"formation_energy_with_its_atom_put_in_its_element_eV": 8.58, "element_as": "W's fitted energy", "change_of_net_moment_muB": -6.0}, "structure": {"cell": {"a": 3.942, "b": 7.429, "c": 12.673, "alpha": 73.14, "beta": 89.31, "gamma": 89.91}, "sites": [["V", "1a", 0, 0, 0], ["V", "1a", 0.0118, 0.5112, 0.9829], ["V", "1a", 0.0206, 0.0081, 0.4862], ["V", "1a", 0.8245, 0.3417, 0.8028], ["V", "1a", 0.8318, 0.8564, 0.2914], ["W", "1a", 0.8414, 0.8564, 0.7863], ["W", "1a", 0.8494, 0.3599, 0.2839], ["W", "1a", 0.9937, 0.5047, 0.5007], ["O", "1a", 0.3986, 0.8546, 0.7892], ["O", "1a", 0.4048, 0.3576, 0.2916], ["O", "1a", 0.4067, 0.0088, 0.9874], ["O", "1a", 0.4238, 0.3529, 0.7936], ["O", "1a", 0.4251, 0.857, 0.29], ["O", "1a", 0.4179, 0.507, 0.9887], ["O", "1a", 0.4264, 0.0067, 0.4909], ["O", "1a", 0.438, 0.5054, 0.4963], ["O", "1a", 0.9097, 0.0988, 0.8083], ["O", "1a", 0.9094, 0.2671, 0.9533], ["O", "1a", 0.915, 0.5886, 0.8207], ["O", "1a", 0.9122, 0.4328, 0.1404], ["O", "1a", 0.9168, 0.7842, 0.9524], ["O", "1a", 0.9157, 0.9225, 0.6413], ["O", "1a", 0.9227, 0.7666, 0.4573], ["O", "1a", 0.9228, 0.2787, 0.4628], ["O", "1a", 0.9239, 0.5837, 0.3253], ["O", "1a", 0.9273, 0.4377, 0.6468], ["O", "1a", 0.9268, 0.9329, 0.1365], ["O", "1a", 0.926, 0.0974, 0.3239]], "relaxed_in": "r²SCAN+U (U = 1 eV on V and 3 eV on W)", "starting_structure": "a calculated one from the Alexandria database"}, "ground_state": {"method": "r²SCAN+U", "program": "dft", "energy_above_hull_meV_per_atom": 26, "magnetic_order": "ferromagnetic", "kind_of_order_is_decided_in_this_method": false}, "notes_on_the_results": {"notes": ["Those differ slightly, which adds to the error of any difference between the runs, and can by itself fail a check.", "Of the sites that DFT relaxed, the cheapest is W3.", "Relaxing moves the nearest atoms: 4 O by 0.14 to 0.25 Å outwards. The only distance that shortens by 0.4 Å or more, to under 3.6 Å, is O–W, from 2.19 to 1.70 Å.", "The crystal's gap in r²SCAN+U is 0.65 eV, and the vacancy leaves 2.0 empty states in it, about 0.5 eV above the valence band. Further empty levels lie down to about 0.1 eV under the conduction band.", "If W's charge in the crystal is +6, as was assumed, its vacancy leaves six holes. A U can hold them on single atoms, so relaxations were started with them on chosen atoms, and with none chosen. In the lowest, they go mainly to 1 V at 3.2 Å, 2 V at 3.7 Å, 1 V at 4.5 Å, 1 V at 6.1 Å and 1 V at 6.2 Å from the empty site. The moment within those atoms' spheres is 0.0 μB, against 0.7 in the crystal. Of the four starts, two ended in that state. The start on 1 V at 3.2 Å, 2 V at 3.7 Å, 1 V at 4.5 Å, 1 V at 5.3 Å and 1 V at 5.4 Å ended with them on 1 V at 3.2 Å, 2 V at 3.7 Å, 1 V at 5.6 Å, 1 V at 6.1 Å and 1 V at 6.2 Å, 0.02 eV higher. The start with none chosen ended with them on 1 V at 3.2 Å, 2 V at 3.7 Å, 1 V at 5.3 Å, 1 V at 6.1 Å and 1 V at 6.2 Å, 0.05 eV higher. No start put a lone hole on a single anion. Other placements may be lower.", "The vacancy is set against the supercell relaxed without it, which lies 0.04 eV under the undistorted crystal. A learned potential (PET-OMat) gave DFT its first guesses. It also pushed the atoms around this vacancy to look for other minima, and the lowest that it reached in that way led DFT to a higher form. Five further starting structures for DFT, on one of the sites, had a new bond or two between the vacancy's anions, or one anion moved into the empty site. Those gave no clearly lower form. Also relaxed: W2 from its first guess, 0.18 eV higher (its largest move is O's 0.31 Å and its shortest new contact is O–W at 1.70 Å); W1, 0.31 eV higher (its largest move is O's 0.44 Å and its shortest new contact is O–W at 1.72 Å); W2 from a pushed guess, 0.48 eV higher (its largest move is O's 1.39 Å and its shortest new contact is O–O at 1.21 Å); W3 from a pushed guess, 0.60 eV higher; W3 from a starting structure with an anion in the empty site, 1.14 eV higher; W3 from a starting structure with an anion in the empty site, 1.82 eV higher; W3 from a starting structure with bonded anions, 2.83 eV higher; W3 from a starting structure with bonded anions, 3.12 eV higher; W3 from a starting structure with bonded anions, 3.16 eV higher.", "The remaining notes are on the crystal's structure and ground state.", "The magnetic order is undecided, since the lowest states are too close to rank with confidence.", "The gap depends on the order: in r²SCAN+U and on the same k-points, another state, with opposed spins and no net moment, has a gap that is 0.13 eV wider."]}, "run_times": {"this_property": ["The learned potential PET-OMat, relaxations of a supercell with a vacancy (111 atoms, 3 defect positions): 8.9 min on 16 vCPUs (AMD EPYC).", "r²SCAN+U relaxation in a fixed cell, 32 runs (111 atoms, 8 k-points, spin-polarised): from 6.0 min (9 steps) to 25 min (25 steps) on 16 vCPUs (AMD EPYC), summing to 6.5 h.", "r²SCAN+U single point, 4 runs (spin-polarised): from 21 s (28 atoms, 32 k-points) to 6.9 min (111 atoms, 36 k-points) on 16 vCPUs (AMD EPYC), summing to 15 min.", "r²SCAN+U relaxation in a fixed cell (112 atoms, 8 k-points, spin-polarised, 13 steps): 89 min on 16 vCPUs (AMD EPYC).", "r²SCAN+U single point (112 atoms, 36 k-points, spin-polarised): 24 min on 32 vCPUs (AMD EPYC).", "Together these used 147 vCPU-hours.", "Its runs, timed or not, include those on the perfect crystal, but not any shared ones behind its element's energy."]}}